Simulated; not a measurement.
{"formula": "Ti4Pd", "space_group": "I4/mmm", "property": "orbital make-up of the electronic states", "method": {"name": "r²SCAN, with Löwdin's projections of the states", "program": "our DFT code", "known_error": "In our tests on 61 crystals, our DFT code and VASP agreed within 0.05 eV on a centre and 1 point on a share nine times in ten, but another choice of orbitals often changes a share by 10 to 60% of itself, and typically moves a centre by 0.1 eV, or by 0.3 for an early metal's d and 0.7 for a metal's p."}, "notes": ["Our DFT code projects the states on free atoms' orbitals, made orthogonal by Löwdin's method, and our own script averages over energy, so counts and shares are approximate.", "A shell's centre is the mean energy of the middle 80% of its filled states, over all its element's atoms, and its marks are the means around their 10% and 90% points. Its count includes its share of the bonds, so a formally empty shell has one too.", "Energies are from the Fermi level, and states are counted down to −12 eV, or −17 for Ti 3d. A shell may have gaps between its marks, so its centre is a mean and needn't be a level. Weight in a distant band can pull a mark far out, and the centre too.", "Densities of states are of both spins, and are converged to about 5%, except beside narrow peaks and in dips. Those at the Fermi level are averaged over about 0.1 eV, so beside a steep edge they take in its tail.", "The rest of the states lies in shells that aren't named, such as most elements' outer s, or in no orbital, as between the atoms. Most metals' empty p shells aren't projected on, so their neighbours' counts and shares take in part of that weight.", "The remaining notes are on the crystal's structure and ground state.", "r²SCAN can give a metal moments that are too large, or that the real one lacks, and can choose the wrong order."], "caution": "The crystal's structure or ground state is in some doubt; see the notes after the results.", "values": {"filled_shells": {"Ti 3d": {"electrons_per_atom": 2.9, "centre_eV": -1.19, "lower_mark_eV": -3.3, "upper_mark_eV": -0.3}, "Pd 4d": {"electrons_per_atom": 9.2, "centre_eV": -4.01, "lower_mark_eV": -4.8, "upper_mark_eV": -2.6}}, "states_at_the_fermi_level_per_eV_per_atom": 0.87, "mean_states_per_eV_per_atom_in_ranges_from_the_fermi_level": {"−1.5 to 0 eV": 1.29, "−0.3 to 0 eV": 1.11, "0 to 0.3 eV": 0.86, "0 to 1.5 eV": 1.23}, "shares_at_the_fermi_level_percent": {"Ti 3d": 80, "Pd 4d": 3, "the rest": 17}, "states_at_the_fermi_level_per_eV_per_atom_of_its_element": {"Ti 3d": 0.87, "Pd 4d": 0.15}}, "structure": {"cell": {"a": 3.168, "c": 16.468}, "sites": [["Ti", "4e", 0, 0, 0.1977], ["Ti", "4e", 0, 0, 0.4031], ["Pd", "2a", 0, 0, 0]], "relaxed_in": "r²SCAN", "starting_structure": "a calculated one from the Materials Project"}, "ground_state": {"method": "r²SCAN", "program": "our DFT code", "energy_above_hull_meV_per_atom": 39, "magnetic_order": "antiferromagnetic"}, "notes_on_the_results": {"notes": ["Within 1.5 eV of the Fermi level the density of states, per eV and atom and averaged over about 0.1 eV, is highest (1.65) at +0.75 eV. Within 1.5 eV of the Fermi level it is lowest (0.71) at the lower end of that range.", "The remaining notes are on the crystal's structure and ground state.", "The crystal's relaxation moved far from the starting structure.", "In its magnetic order, a distortion strains the crystal by up to 0.7%, which is averaged out in the structure that is given."]}, "run_times": {"this_property": ["Our DFT code, r²SCAN single point with density of states (10 atoms, 8×8×8 k-mesh, 15×15×15 k-mesh for the density of states, spin-polarised): 64 s on 16 vCPUs (AMD EPYC)."]}}